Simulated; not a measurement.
{"formula": "K2Na2CeS4", "space_group": "C2/m", "property": "relaxed structure and formation energy", "method": {"name": "r²SCAN+rVV10", "program": "dft", "known_error": "On compounds with a large volume per atom in our tests, it missed measured formation enthalpies by 0.06 eV per atom and volumes by 1.7% on average. Its competing phases and elements may have used any of our builds. Put on one zero, their energies agreed within 0.13 meV per atom in nine of ten, but about one magnetic run in fifty ended in another state."}, "notes": ["A learned potential took the relaxation's first steps, and DFT finished it. No distortion of lower symmetry was looked for, except any that an order of spins or orbitals brings, so the crystal may be unstable against one.", "The hull is built from a list of measured and predicted phases of these elements, in the same method. Most of those were relaxed by a learned potential and then loosely by DFT, which in a few left the potential's cell as it was.", "A label such as S1 counts that element's sites, in the structure's order.", "The formation energy is relative to bcc K, bcc Na, fcc Ce and orthorhombic S₈.", "Our list of phases has no other structure of this formula, so none was compared.", "r²SCAN leaves the 4f electron of trivalent Ce at the Fermi level, which can make an insulator a metal. A partly filled 4f shell has several states in r²SCAN, and a calculation can end in one that is up to 0.1 eV per atom above the lowest.", "The gap in r²SCAN+rVV10 is typically 20 to 30% too narrow, by our tests."], "caution": "Some of these results are doubtful; see the notes after them.", "structure": {"cell": {"a": 14.642, "b": 4.261, "c": 10.433, "beta": 127.14}, "sites": [["K", "4i", 0.1773, 0, 0.7943], ["Na", "4i", 0.3518, 0, 0.6195], ["Ce", "2a", 0, 0, 0], ["S", "4i", 0.2107, 0, 0.2875], ["S", "4i", 0.4329, 0, 0.1015]], "relaxed_in": "r²SCAN+rVV10", "before_relaxation": {"source": "a calculated one from the Alexandria database", "space_group": "C2/m", "cell": {"a": 14.855, "b": 4.308, "c": 10.487, "beta": 126.93}, "sites": [["K", "4i", 0.1804, 0, 0.7972], ["Na", "4i", 0.351, 0, 0.62], ["Ce", "2a", 0, 0, 0], ["S", "4i", 0.209, 0, 0.2853], ["S", "4i", 0.4347, 0, 0.1022]]}}, "values": {"formation_energy_eV_per_atom": -1.603, "energy_above_hull_meV_per_atom": 54, "cohesive_energy_eV_per_atom": 3.91, "band_gap_eV": 1.29, "gap_is_direct": true, "least_direct_gap_eV": 1.29, "density_g_per_cm3": 2.51, "volume_Å3_per_atom": 28.82, "magnetic_order": "none", "dimensions_of_bonding": 3, "is_polar": false, "nearest_neighbours_Å": {"Ce–S": 2.71, "Na–S": 2.71, "K–S": 3.11}, "neighbours": {"K": "5 S (2 at 3.11, 1 at 3.13 and 2 at 3.23 Å) [distorted KS₅ square pyramid]", "Na": "4 S (1 at 2.71, 2 at 2.72 and 1 at 2.76 Å) [NaS₄, with angles of 92, 103, 107 and 148°]", "Ce": "6 S (2 at 2.71 and 4 at 2.81 Å) [CeS₆ octahedron, angles 81 to 99°]", "S1": "1 Ce at 2.71 Å, 3 Na (2 at 2.72 and 1 at 2.76 Å) and 2 K at 3.11 Å", "S2": "1 Na at 2.71 Å, 2 Ce at 2.81 Å and 3 K (1 at 3.13 and 2 at 3.23 Å)"}, "shortest_distances_of_other_pairs_Å": {"Na–Na": 3.27, "Na–Ce": 3.82, "K–Na": 3.93}, "lowest_mixture_of_other_formulas": [{"formula": "K3NaCe2S6", "space_group": "C2/m", "share_of_atoms": 0.667, "formation_energy_eV_per_atom": -1.841, "structure_is_from": "Alexandria"}, {"formula": "Na2S", "space_group": "Fm-3m", "share_of_atoms": 0.167, "formation_energy_eV_per_atom": -1.271, "structure_is_from": "the Materials Project"}, {"formula": "KNaS", "space_group": "Pnma", "share_of_atoms": 0.167, "formation_energy_eV_per_atom": -1.309, "structure_is_from": "the Materials Project"}], "energy_above_that_mixture_meV_per_atom": 54}, "notes_on_the_results": {"notes": ["Through its 4 S, Na shares edges with 2 Na and 2 Ce, and corners with 2 Na (Na–S–Na 103°) and 1 Ce. Through its 6 S, Ce shares edges with 4 Na and 2 Ce, and corners with 2 Na. That count leaves out K.", "No moments survive from a start with parallel spins.", "The band gap is direct, at a point near k = (0.4, 0, 0.3). The conduction bands are as low at the zone-boundary point k = (0.5, 0.5, −0.5), to within 0.01 eV. Here k is in the reciprocal axes of the conventional cell.", "Its Ce comes out tetravalent, with no moment, which is doubtful in a compound without N, O, F or Cl: in our tests Ce was trivalent in all 30 such compounds that had a gap and a measured structure, though most of their formulas ask for that. So the real crystal, if it exists, may have moments on Ce, and then a narrower gap or none, whatever the method's usual error."]}, "run_times": {"relaxation_and_ground_state": ["The learned potential PET-MAD, first guess at the structure, which DFT may not use (9 atoms): 13 s on 4 vCPUs (AMD EPYC).", "r²SCAN+rVV10 single point, 2 runs (9 atoms): 11 s (40 k-points, spin-polarised) and 13 s (160 k-points) on 4 vCPUs (AMD EPYC).", "r²SCAN+rVV10 relaxation (9 atoms, 40 k-points, 6 steps): 6 s on 16 vCPUs (Intel Xeon).", "r²SCAN+rVV10 single point with band energies, 2 runs (9 atoms, 40 k-points): 8 s (bands at 71 k-points) and 11 s (bands at 100 k-points) on 16 vCPUs (Intel Xeon).", "Together these used 9.1 vCPU-minutes."]}}